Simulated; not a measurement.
{"series": "Ions by the loss of acac from MCl3(acac), in the gas", "what_changes": "the central atom, M", "about": "These values are gathered from the members' own records, and the series may have further members that aren't given here. A pair of members is compared in the methods that have both. The methods disagree on it if two put it in opposite orders, each by more than any stated margin, and it's otherwise too close to tell if one is within that margin. Signs are counted likewise. A percentage is null where the mean size is within the margin. Agreement between methods doesn't show that they're right.", "quantities": [{"quantity": "the threshold at 0 K of dissociative attachment, with the electron on what is lost, in eV", "methods_and_checks": ["A threshold is the least energy that an electron has to bring for the parts at rest, with no barrier or resonance calculated, and a negative one means that the step gives out energy. Single points in PySCF, in a triple-zeta basis with diffuse functions (quadruple zeta for CCSD(T)), on ωB97X-D3(BJ) structures, with a shared spin–orbit shift and, unless the value is vertical, zero-point energy. A member may never have been made. Each ion has the lowest form that any start reached. Other isomers weren't searched for, and may lie lower. Thresholds of attachment aren't checked against measurements."], "members": [{"member": "e⁻ + TiCl3(acac) → TiCl3 + acac⁻", "ωB97M-V": 0.87, "PBE0-D3(BJ)": 1.06, "r²SCAN-D4": 1.37, "B2GP-PLYP-D3(BJ)": 1.3}, {"member": "e⁻ + ZrCl3(acac) → ZrCl3 + acac⁻", "ωB97M-V": 2.43, "PBE0-D3(BJ)": 2.38, "r²SCAN-D4": 2.4, "B2GP-PLYP-D3(BJ)": 2.57}, {"member": "e⁻ + HfCl3(acac) → HfCl3 + acac⁻", "ωB97M-V": 2.87, "PBE0-D3(BJ)": 2.78, "r²SCAN-D4": 2.79, "B2GP-PLYP-D3(BJ)": 2.99}, {"member": "e⁻ + SiCl3(acac) → SiCl3 + acac⁻", "ωB97M-V": 1.51, "PBE0-D3(BJ)": 1.29, "r²SCAN-D4": 1.22, "B2GP-PLYP-D3(BJ)": 1.41}, {"member": "e⁻ + GeCl3(acac) → GeCl3 + acac⁻", "ωB97M-V": 0.26, "PBE0-D3(BJ)": 0.18, "r²SCAN-D4": 0.14, "B2GP-PLYP-D3(BJ)": 0.34}, {"member": "e⁻ + SnCl3(acac) → SnCl3 + acac⁻", "ωB97M-V": 0.38, "PBE0-D3(BJ)": 0.27, "r²SCAN-D4": 0.28, "B2GP-PLYP-D3(BJ)": 0.41}], "agreement": {"margin": 0.05, "all methods": {"on_each_member's_sign": {"agree": 6, "disagree": 0}, "on_each_pair's_order": {"agree": 14, "disagree": 1}}, "PBE0-D3(BJ) against ωB97M-V": {"on_each_member's_sign": {"agree": 6, "disagree": 0}, "on_each_pair's_order": {"agree": 15, "disagree": 0}, "mean_difference": -0.06, "mean_absolute_difference_as_percent_of_the_mean_size": 8.9, "mean_absolute_difference_in_changes_between_members_as_percent_of_their_mean_size": 11.3}, "r²SCAN-D4 against ωB97M-V": {"on_each_member's_sign": {"agree": 6, "disagree": 0}, "on_each_pair's_order": {"agree": 14, "disagree": 1}, "mean_difference": -0.02, "mean_absolute_difference_as_percent_of_the_mean_size": 13.5, "mean_absolute_difference_in_changes_between_members_as_percent_of_their_mean_size": 21.4}, "B2GP-PLYP-D3(BJ) against ωB97M-V": {"on_each_member's_sign": {"agree": 6, "disagree": 0}, "on_each_pair's_order": {"agree": 15, "disagree": 0}, "mean_difference": 0.117, "mean_absolute_difference_as_percent_of_the_mean_size": 10.8, "mean_absolute_difference_in_changes_between_members_as_percent_of_their_mean_size": 15.2}}}, {"quantity": "the threshold at 0 K of dissociative ionisation, in eV", "methods_and_checks": ["A threshold is the least energy that an electron has to bring for the parts at rest, with no barrier or resonance calculated, and a negative one means that the step gives out energy. Single points in PySCF, in a triple-zeta basis with diffuse functions (quadruple zeta for CCSD(T)), on ωB97X-D3(BJ) structures, with a shared spin–orbit shift and, unless the value is vertical, zero-point energy. A member may never have been made. Each ion has the lowest form that any start reached. Other isomers weren't searched for, and may lie lower. The check that follows covers only the members that are marked as within it. On 16 measured thresholds of dissociative ionisation (of halomethanes, three hydrides and three carbonyls), ωB97M-V is off by a mean of 0.25 eV (2.1%), which passes the limit of 3% that was set beforehand, as do its trends."], "members": [{"member": "e⁻ + TiCl3(acac) → TiCl3⁺ + acac + 2 e⁻", "ωB97M-V": 12.76, "PBE0-D3(BJ)": 12.72, "r²SCAN-D4": 12.74, "B2GP-PLYP-D3(BJ)": 12.87}, {"member": "e⁻ + ZrCl3(acac) → ZrCl3⁺ + acac + 2 e⁻", "ωB97M-V": 13.03, "PBE0-D3(BJ)": 12.88, "r²SCAN-D4": 12.88, "B2GP-PLYP-D3(BJ)": 13.2}, {"member": "e⁻ + HfCl3(acac) → HfCl3⁺ + acac + 2 e⁻", "ωB97M-V": 13.37, "PBE0-D3(BJ)": 13.22, "r²SCAN-D4": 13.28, "B2GP-PLYP-D3(BJ)": 13.55}, {"member": "e⁻ + SiCl3(acac) → SiCl3⁺ + acac + 2 e⁻", "ωB97M-V": 11.97, "PBE0-D3(BJ)": 11.93, "r²SCAN-D4": 11.91, "B2GP-PLYP-D3(BJ)": 12.05}, {"member": "e⁻ + GeCl3(acac) → GeCl3⁺ + acac + 2 e⁻", "ωB97M-V": 11.46, "PBE0-D3(BJ)": 11.39, "r²SCAN-D4": 11.45, "B2GP-PLYP-D3(BJ)": 11.61}, {"member": "e⁻ + SnCl3(acac) → SnCl3⁺ + acac + 2 e⁻", "ωB97M-V": 11.76, "PBE0-D3(BJ)": 11.66, "r²SCAN-D4": 11.77, "B2GP-PLYP-D3(BJ)": 11.9}], "agreement": {"margin": 0.05, "all methods": {"on_each_member's_sign": {"agree": 6, "disagree": 0}, "on_each_pair's_order": {"agree": 15, "disagree": 0}}, "PBE0-D3(BJ) against ωB97M-V": {"on_each_member's_sign": {"agree": 6, "disagree": 0}, "on_each_pair's_order": {"agree": 15, "disagree": 0}, "mean_difference": -0.0917, "mean_absolute_difference_as_percent_of_the_mean_size": 0.7, "mean_absolute_difference_in_changes_between_members_as_percent_of_their_mean_size": 6.4}, "r²SCAN-D4 against ωB97M-V": {"on_each_member's_sign": {"agree": 6, "disagree": 0}, "on_each_pair's_order": {"agree": 15, "disagree": 0}, "mean_difference": -0.0533, "mean_absolute_difference_as_percent_of_the_mean_size": 0.5, "mean_absolute_difference_in_changes_between_members_as_percent_of_their_mean_size": 7.6}, "B2GP-PLYP-D3(BJ) against ωB97M-V": {"on_each_member's_sign": {"agree": 6, "disagree": 0}, "on_each_pair's_order": {"agree": 15, "disagree": 0}, "mean_difference": 0.138, "mean_absolute_difference_as_percent_of_the_mean_size": 1.1, "mean_absolute_difference_in_changes_between_members_as_percent_of_their_mean_size": 4.9}}}, {"quantity": "the threshold at 0 K of dissociative attachment, with the electron on what remains, in eV", "methods_and_checks": ["A threshold is the least energy that an electron has to bring for the parts at rest, with no barrier or resonance calculated, and a negative one means that the step gives out energy. Single points in PySCF, in a triple-zeta basis with diffuse functions (quadruple zeta for CCSD(T)), on ωB97X-D3(BJ) structures, with a shared spin–orbit shift and, unless the value is vertical, zero-point energy. A member may never have been made. Each ion has the lowest form that any start reached. Other isomers weren't searched for, and may lie lower. Thresholds of attachment aren't checked against measurements."], "members": [{"member": "e⁻ + TiCl3(acac) → TiCl3⁻ + acac", "note": "ωB97M-V lies 0.30 eV outside the other functionals' range for this value, so the main value is unsure. In smaller compounds of transition metals where it did so, CCSD(T) usually lay towards the others.", "ωB97M-V": 1.41, "PBE0-D3(BJ)": 1.71, "r²SCAN-D4": 2.24, "B2GP-PLYP-D3(BJ)": 2.11}, {"member": "e⁻ + ZrCl3(acac) → ZrCl3⁻ + acac", "note": "The methods disagree on the spin of ZrCl3⁻: the triplet is lower in PBE0-D3(BJ), by up to 0.02 eV. The relaxed ZrCl3⁻ is taken as the singlet in every method. In the reference determinant of B2GP-PLYP-D3(BJ), ZrCl3⁻ is a mixture of spins (⟨S²⟩ is 0.62, against 0.00 for a pure singlet), which makes B2GP-PLYP-D3(BJ) less sure.", "ωB97M-V": 3.72, "PBE0-D3(BJ)": 3.78, "r²SCAN-D4": 3.82, "B2GP-PLYP-D3(BJ)": 4.08}, {"member": "e⁻ + HfCl3(acac) → HfCl3⁻ + acac", "ωB97M-V": 4.25, "PBE0-D3(BJ)": 4.27, "r²SCAN-D4": 4.4, "B2GP-PLYP-D3(BJ)": 4.47}, {"member": "e⁻ + SiCl3(acac) → SiCl3⁻ + acac", "ωB97M-V": 1.2, "PBE0-D3(BJ)": 1.19, "r²SCAN-D4": 1.24, "B2GP-PLYP-D3(BJ)": 1.37}, {"member": "e⁻ + GeCl3(acac) → GeCl3⁻ + acac", "ωB97M-V": -0.9, "PBE0-D3(BJ)": -0.88, "r²SCAN-D4": -0.86, "B2GP-PLYP-D3(BJ)": -0.65}, {"member": "e⁻ + SnCl3(acac) → SnCl3⁻ + acac", "ωB97M-V": -1.0, "PBE0-D3(BJ)": -1.03, "r²SCAN-D4": -0.98, "B2GP-PLYP-D3(BJ)": -0.91}], "agreement": {"margin": 0.05, "all methods": {"on_each_member's_sign": {"agree": 6, "disagree": 0}, "on_each_pair's_order": {"agree": 15, "disagree": 0}}, "PBE0-D3(BJ) against ωB97M-V": {"on_each_member's_sign": {"agree": 6, "disagree": 0}, "on_each_pair's_order": {"agree": 15, "disagree": 0}, "mean_difference": 0.06, "mean_absolute_difference_as_percent_of_the_mean_size": 3.5, "mean_absolute_difference_in_changes_between_members_as_percent_of_their_mean_size": 4.6}, "r²SCAN-D4 against ωB97M-V": {"on_each_member's_sign": {"agree": 6, "disagree": 0}, "on_each_pair's_order": {"agree": 15, "disagree": 0}, "mean_difference": 0.197, "mean_absolute_difference_as_percent_of_the_mean_size": 9.5, "mean_absolute_difference_in_changes_between_members_as_percent_of_their_mean_size": 11.0}, "B2GP-PLYP-D3(BJ) against ωB97M-V": {"on_each_member's_sign": {"agree": 6, "disagree": 0}, "on_each_pair's_order": {"agree": 15, "disagree": 0}, "mean_difference": 0.298, "mean_absolute_difference_as_percent_of_the_mean_size": 14.3, "mean_absolute_difference_in_changes_between_members_as_percent_of_their_mean_size": 9.1}}}]}